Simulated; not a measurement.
{"material": "amorphous Ga₀.₆Al₀.₄O₁.₅ on monolayer MoTe₂", "family": "amorphous insulators on monolayer channels", "design": {"channel": "MoTe2", "host": "Ga", "guest": "Al", "share": 0.4, "nitrogen": 0}, "what": "one periodic stack of amorphous Ga₀.₆Al₀.₄O₁.₅ and monolayer MoTe₂, with two interfaces", "formula": "Al27Ga41Mo12H8O106Te24", "method": "A stack is periodic, with one perfect trigonal prismatic sheet of 12 formula units between the two faces of a film of the insulator. The film was melted and quenched alone by the learned potential PET-MAD, with every mass set to 25 u, and four hydrogens on each face, which extra anions balance (two H₂O in an oxide). Restraints kept it within 21 Å, the anions apart, and each hydrogen on an anion near its face. That potential, with D3's dispersion, laid the sheet on the film and set the stack's height. Then r²SCAN+rVV10 relaxed its atoms for up to about eight steps at Γ, and r²SCAN at one other k-point lined up the sheet and the film's middle by the potentials at their atoms. The insulator's edges are medians over 6 cells of the glass alone, which PET-MAD quenched and r²SCAN relaxed. They are from PBE0 with 1/ε∞ of exact exchange, in one snapshot of PET-MAD's zero-point and 300 K vibrations. The sheet is cut from the 2H crystal, as r²SCAN+rVV10 relaxes that. Its edges are the free sheet's in HSE06, each moved as spin–orbit coupling moves r²SCAN's. The code is our DFT code, but for the crystal, the spin–orbit shifts and the glass's ε∞, which are VASP's.", "check_against_measurements": {"summary": "This method failed its check, against 20 barriers for holes by photoemission on MoS₂ and WS₂ of one or more layers. A change of insulator was 1.31 eV off (root mean square), where 0.5 was allowed and predicting no change gives 1.28. The values were 1.0 eV off, and the worst, one each of TiO₂ and ZnO, 2.5 eV. Three changes of channel on silica were 0.95 eV off, against 0.57. Six conduction edges by internal photoemission were from 0.4 eV too low to 1.4 eV too high. These figures are from before hydrogen was tethered to the anions in the melt. The channel's gap, which the barrier for electrons subtracts, is unchecked, as are the density, the permittivity and the bonds.", "properties": {}}, "caveats": ["The barriers rest on the dipoles of the film's faces, which the potential and the assumed amount of hydrogen set, and the standard errors leave that out. The potential feels no long-range field, and nothing keeps a film unpolarised. So a stack's barriers are for the film's middle, between faces whose own can differ by 2 eV. An insulator that is grown on a sheet may meet it quite differently, and its screening of the sheet's gap isn't included.", "A stack has a gap if r²SCAN gives it over 0.3 eV at its one k-point. The others are averaged in, and the mean is unsound if they are the majority.", "By our own rule, a cell is partly crystallised if its cations' strongest Bragg peak is over half a perfect crystal's. Glassy ones have 0.15 to 0.4 of it, and some lie between.", "The hybrid's gaps of these glasses can miss those of real films by about 2 eV either way. Silica's is 9.9 eV against a measured 8.9 (Afanas'ev and Stesmans, 2000).", "The quick quench leaves defects in some films, such as molecules of water, or silicon with under four anions."], "this_stack": {"electron_barrier_ev": -0.033, "hole_barrier_ev": 4.044, "r2scan_gap_at_one_k_point_ev": 1.131}, "mean_of_all_stacks": {"electron_barrier_ev": 0.265, "hole_barrier_ev": 3.745, "percent_with_a_gap": 100.0}, "partly_crystallised": false, "strongest_bragg_peak_of_the_cations": 0.171, "closest_pair_across_without_hydrogen": {"atoms": "Te–O", "angstrom": 3.19}, "hydrogens_on_no_anion": 0, "oxygens_with_two_or_more_hydrogens": 0, "quench_ps": 15.0, "structure_from_learned_potential": {"lattice_angstrom": [[12.271, 0.0, 0.0], [-6.135, 10.627, 0.0], [0.0, 0.0, 26.855]], "sites_fractional": [["Mo", 0.2042, 0.6696, 0.0529], ["Te", 0.8707, 0.3358, 0.9881], ["Te", 0.872, 0.3371, 0.1219], ["Mo", 0.3706, 0.0012, 0.0532], ["Te", 0.0364, 0.6687, 0.9866], ["Te", 0.0394, 0.6699, 0.1211], ["Mo", 0.204, 0.169, 0.0534], ["Te", 0.8709, 0.8366, 0.9876], ["Te", 0.8701, 0.8329, 0.1214], ["Mo", 0.3722, 0.5016, 0.0516], ["Te", 0.0352, 0.1678, 0.9876], ["Te", 0.0393, 0.1693, 0.1216], ["Mo", 0.5357, 0.8338, 0.0533], ["Te", 0.2018, 0.5008, 0.9861], ["Te", 0.2084, 0.5025, 0.1182], ["Mo", 0.536, 0.3342, 0.0532], ["Te", 0.203, 0.0011, 0.9866], ["Te", 0.2052, 0.0025, 0.1203], ["Mo", 0.7031, 0.6688, 0.0535], ["Te", 0.3699, 0.3331, 0.9854], ["Te", 0.3703, 0.3359, 0.12], ["Mo", 0.8722, 0.0019, 0.0558], ["Te", 0.5382, 0.6699, 0.9851], ["Te", 0.535, 0.6668, 0.12], ["Mo", 0.7044, 0.17, 0.0553], ["Te", 0.3705, 0.835, 0.9857], ["Te", 0.3703, 0.8348, 0.12], ["Mo", 0.8716, 0.5031, 0.0544], ["Te", 0.5388, 0.1676, 0.9867], ["Te", 0.5348, 0.1681, 0.1208], ["Mo", 0.0374, 0.835, 0.0541], ["Te", 0.7043, 0.5017, 0.9868], ["Te", 0.7022, 0.5014, 0.1203], ["Mo", 0.0369, 0.3348, 0.0543], ["Te", 0.7074, 0.0037, 0.9897], ["Te", 0.7016, 1.0, 0.1214], ["Ga", 0.607, 0.4695, 0.4526], ["O", 0.3758, 0.8016, 0.6807], ["O", 0.875, 0.4289, 0.7828], ["O", 0.0645, 0.4444, 0.3724], ["O", 0.2449, 0.5521, 0.669], ["Al", 0.3041, 0.0303, 0.4902], ["O", 0.6643, 0.9659, 0.4349], ["O", 0.4548, 0.4262, 0.4255], ["Al", 0.6975, 0.2401, 0.3109], ["Ga", 0.9451, 0.5864, 0.8126], ["O", 0.8695, 0.0795, 0.5406], ["O", 0.1231, 0.6971, 0.6577], ["O", 0.5342, 0.0578, 0.7013], ["O", 0.5279, 0.0564, 0.4085], ["O", 0.7452, 0.349, 0.6753], ["Ga", 0.0416, 0.8545, 0.5428], ["Al", 0.9001, 0.8533, 0.332], ["Ga", 0.0244, 0.4489, 0.2733], ["O", 0.6562, 0.866, 0.7132], ["O", 0.8102, 0.8919, 0.3715], ["O", 0.3981, 0.8239, 0.4677], ["O", 0.3278, 0.554, 0.4892], ["O", 0.6778, 0.4645, 0.7349], ["O", 0.5785, 0.9846, 0.8919], ["Ga", 0.9914, 0.0703, 0.3767], ["Ga", 0.2249, 0.0049, 0.6129], ["Ga", 0.0916, 0.6019, 0.3639], ["Al", 0.3979, 0.5371, 0.4333], ["O", 0.6358, 0.5574, 0.5119], ["Ga", 0.5866, 0.2216, 0.5242], ["Ga", 0.9115, 0.7121, 0.4188], ["O", 0.5398, 0.1442, 0.297], ["Ga", 0.9989, 0.6223, 0.5011], ["O", 0.4965, 0.2855, 0.6607], ["O", 0.5968, 0.9668, 0.5302], ["O", 0.7055, 0.4303, 0.5912], ["O", 0.3425, 0.8074, 0.8399], ["O", 0.4144, 0.2079, 0.3733], ["Ga", 0.9059, 0.2799, 0.3612], ["Ga", 0.8032, 0.4436, 0.4113], ["Al", 0.5377, 0.9785, 0.4715], ["O", 0.7301, 0.2131, 0.5092], ["O", 0.0091, 0.0082, 0.3126], ["O", 0.4971, 0.3006, 0.5383], ["Al", 0.5763, 0.4529, 0.5665], ["O", 0.9598, 0.8853, 0.7111], ["O", 0.0791, 0.9166, 0.228], ["Al", 0.6571, 0.5503, 0.7839], ["O", 0.2173, 0.9482, 0.5426], ["Al", 0.2642, 0.7988, 0.4365], ["Ga", 0.5083, 0.8776, 0.8391], ["O", 0.3019, 0.3479, 0.6806], ["Al", 0.177, 0.9737, 0.3826], ["O", 0.8661, 0.3405, 0.2953], ["O", 0.625, 0.3279, 0.4532], ["O", 0.0595, 0.6092, 0.8588], ["O", 0.1611, 0.6759, 0.478], ["Ga", 0.4898, 0.751, 0.6968], ["O", 0.3671, 0.0064, 0.6356], ["O", 0.1011, 0.3077, 0.6045], ["Ga", 0.0665, 0.0541, 0.6951], ["Al", 0.3581, 0.3427, 0.2749], ["Ga", 0.2907, 0.6743, 0.5167], ["Ga", 0.2106, 0.6547, 0.8296], ["O", 0.0089, 0.3601, 0.5102], ["O", 0.8624, 0.6313, 0.656], ["O", 0.2491, 0.904, 0.7328], ["O", 0.0442, 0.1322, 0.7491], ["O", 0.2789, 0.1735, 0.5951], ["Ga", 0.3851, 0.7105, 0.3478], ["O", 0.5496, 0.8313, 0.3586], ["Al", 0.7457, 0.3659, 0.7395], ["O", 0.2878, 0.1652, 0.4823], ["O", 0.2209, 0.087, 0.679], ["O", 0.0027, 0.9818, 0.5347], ["O", 0.7433, 0.1353, 0.3381], ["O", 0.6881, 0.3382, 0.3584], ["O", 0.2417, 0.932, 0.4345], ["Ga", 0.5566, 0.2171, 0.4001], ["Ga", 0.4365, 0.5902, 0.8066], ["O", 0.4623, 0.0716, 0.4961], ["Al", 0.4077, 0.1602, 0.3067], ["O", 0.7489, 0.5732, 0.4144], ["Ga", 0.6875, 0.8435, 0.7806], ["O", 0.7587, 0.2589, 0.8804], ["O", 0.6234, 0.1876, 0.5924], ["Al", 0.6266, 0.6951, 0.6134], ["O", 0.3605, 0.7729, 0.5741], ["Ga", 0.0205, 0.134, 0.5771], ["Al", 0.9832, 0.623, 0.622], ["Al", 0.6606, 0.0735, 0.739], ["O", 0.4106, 0.6239, 0.741], ["Ga", 0.1441, 0.1878, 0.4623], ["O", 0.2958, 0.1772, 0.2619], ["O", 0.7286, 0.7067, 0.7622], ["O", 0.6948, 0.2175, 0.7679], ["O", 0.0129, 0.6912, 0.5628], ["O", 0.0096, 0.8476, 0.377], ["Al", 0.2018, 0.6921, 0.2546], ["Ga", 0.5238, 0.1547, 0.6467], ["O", 0.8061, 0.1104, 0.7075], ["Al", 0.3355, 0.2407, 0.6571], ["O", 0.0869, 0.3742, 0.718], ["O", 0.2262, 0.3363, 0.4244], ["O", 0.0621, 0.1074, 0.8677], ["Ga", 0.1508, 0.0303, 0.2777], ["O", 0.6075, 0.7436, 0.5532], ["O", 0.5004, 0.3417, 0.287], ["Ga", 0.1863, 0.3831, 0.6618], ["Ga", 0.2514, 0.4327, 0.5416], ["O", 0.1471, 0.545, 0.2209], ["Ga", 0.2651, 0.6833, 0.6306], ["Al", 0.8716, 0.3292, 0.4822], ["O", 0.8416, 0.309, 0.4178], ["O", 0.9582, 0.597, 0.3946], ["Ga", 0.8174, 0.2738, 0.8188], ["Ga", 0.906, 0.7982, 0.6516], ["O", 0.9752, 0.0794, 0.4463], ["O", 0.9799, 0.7199, 0.7687], ["O", 0.918, 0.2058, 0.8036], ["O", 0.8617, 0.9148, 0.8017], ["Ga", 0.0116, 0.3833, 0.5771], ["Al", 0.7782, 0.338, 0.6112], ["O", 0.166, 0.2507, 0.5272], ["O", 0.5578, 0.6791, 0.4399], ["O", 0.8519, 0.2459, 0.5999], ["O", 0.2529, 0.7382, 0.3758], ["O", 0.9776, 0.7589, 0.4804], ["O", 0.0524, 0.8835, 0.6155], ["O", 0.558, 0.7542, 0.8276], ["O", 0.0141, 0.2206, 0.3577], ["O", 0.3356, 0.5583, 0.3771], ["Ga", 0.6219, 0.0043, 0.3725], ["O", 0.9645, 0.0651, 0.6439], ["O", 0.7726, 0.8352, 0.4707], ["Al", 0.265, 0.516, 0.2519], ["Al", 0.3317, 0.2591, 0.5394], ["Al", 0.8844, 0.9815, 0.4961], ["O", 0.8671, 0.474, 0.4827], ["O", 0.7728, 0.8163, 0.6351], ["Ga", 0.7819, 0.9738, 0.661], ["O", 0.0696, 0.6152, 0.2959], ["O", 0.1681, 0.1118, 0.3958], ["O", 0.2524, 0.0036, 0.3241], ["O", 0.2395, 0.828, 0.2256], ["Ga", 0.1261, 0.7465, 0.727], ["Ga", 0.9604, 0.2219, 0.7351], ["Ga", 0.7356, 0.1041, 0.5638], ["Al", 0.6744, 0.8339, 0.4133], ["Ga", 0.5384, 0.8463, 0.5803], ["O", 0.7784, 0.5645, 0.8299], ["O", 0.6021, 0.5452, 0.6232], ["O", 0.2632, 0.5348, 0.8142], ["Ga", 0.9715, 0.0841, 0.813], ["O", 0.6702, 0.9792, 0.6176], ["O", 0.2962, 0.3354, 0.3348], ["Al", 0.3278, 0.2839, 0.3922], ["O", 0.8488, 0.7364, 0.2886], ["Ga", 0.1782, 0.3841, 0.3591], ["O", 0.3929, 0.42, 0.5576], ["Al", 0.372, 0.9384, 0.6939], ["Al", 0.642, 0.702, 0.4972], ["O", 0.149, 0.6297, 0.7613], ["O", 0.3596, 0.4564, 0.237], ["Ga", 0.6819, 0.4696, 0.66], ["Al", 0.893, 0.8036, 0.7662], ["O", 0.3259, 0.6708, 0.2819], ["Ga", 0.227, 0.5408, 0.7406], ["O", 0.5049, 0.7163, 0.633], ["O", 0.1431, 0.4034, 0.2894], ["O", 0.9424, 0.4707, 0.6074], ["O", 0.6328, 0.9726, 0.7903], ["O", 0.1934, 0.5388, 0.5682], ["O", 0.5157, 0.502, 0.8122], ["H", 0.1784, 0.8572, 0.2248], ["H", 0.5671, 0.3973, 0.309], ["H", 0.9943, 0.8538, 0.2376], ["H", 0.877, 0.6761, 0.291], ["H", 0.1236, 0.1953, 0.8712], ["H", 0.7494, 0.5383, 0.8635], ["H", 0.6844, 0.1757, 0.8836], ["H", 0.6627, 0.9984, 0.895]]}, "structure_after_r2scan": {"lattice_angstrom": [[12.271, 0.0, 0.0], [-6.135, 10.627, 0.0], [0.0, 0.0, 26.855]], "sites_fractional": [["Mo", 0.268, 0.6932, 0.0558], ["Te", 0.9371, 0.3569, 0.9875], ["Te", 0.9345, 0.3578, 0.1229], ["Mo", 0.4376, 0.0223, 0.0556], ["Te", 0.1027, 0.691, 0.9872], ["Te", 0.0991, 0.6906, 0.1217], ["Mo", 0.2703, 0.1933, 0.0555], ["Te", 0.9361, 0.8584, 0.9864], ["Te", 0.9325, 0.8549, 0.1211], ["Mo", 0.4402, 0.5232, 0.0544], ["Te", 0.104, 0.1926, 0.9887], ["Te", 0.1026, 0.1894, 0.1232], ["Mo", 0.5982, 0.8532, 0.0547], ["Te", 0.2683, 0.5237, 0.9897], ["Te", 0.273, 0.525, 0.1202], ["Mo", 0.599, 0.3539, 0.0546], ["Te", 0.2697, 0.0242, 0.989], ["Te", 0.2686, 0.0231, 0.1213], ["Mo", 0.7679, 0.6929, 0.0533], ["Te", 0.4353, 0.3558, 0.987], ["Te", 0.437, 0.3573, 0.1228], ["Mo", 0.9387, 0.0238, 0.0548], ["Te", 0.601, 0.6904, 0.9862], ["Te", 0.6031, 0.6901, 0.1219], ["Mo", 0.7692, 0.194, 0.0551], ["Te", 0.4326, 0.8551, 0.9879], ["Te", 0.4357, 0.8563, 0.1232], ["Mo", 0.9377, 0.5232, 0.0543], ["Te", 0.6007, 0.1885, 0.9882], ["Te", 0.602, 0.1906, 0.1227], ["Mo", 0.099, 0.8553, 0.0545], ["Te", 0.7683, 0.5225, 0.9879], ["Te", 0.7684, 0.5244, 0.1199], ["Mo", 0.0996, 0.3548, 0.0562], ["Te", 0.7697, 0.0243, 0.9898], ["Te", 0.7684, 0.0231, 0.1206], ["Ga", 0.594, 0.464, 0.4523], ["O", 0.3664, 0.8024, 0.6811], ["O", 0.867, 0.4282, 0.7805], ["O", 0.054, 0.4396, 0.3726], ["O", 0.2293, 0.5495, 0.6691], ["Al", 0.2898, 0.0249, 0.4898], ["O", 0.65, 0.9612, 0.4348], ["O", 0.4419, 0.4216, 0.4253], ["Al", 0.6873, 0.2361, 0.3108], ["Ga", 0.9322, 0.5827, 0.8128], ["O", 0.8537, 0.0735, 0.541], ["O", 0.1107, 0.6959, 0.658], ["O", 0.5214, 0.059, 0.7011], ["O", 0.515, 0.0519, 0.4085], ["O", 0.7289, 0.3412, 0.6748], ["Ga", 0.0279, 0.8499, 0.5424], ["Al", 0.8856, 0.8471, 0.3317], ["Ga", 0.012, 0.4438, 0.2694], ["O", 0.6492, 0.8531, 0.7113], ["O", 0.7989, 0.8907, 0.3716], ["O", 0.3838, 0.8189, 0.4676], ["O", 0.3164, 0.5516, 0.4881], ["O", 0.6647, 0.4596, 0.7343], ["O", 0.5917, 0.9967, 0.8879], ["Ga", 0.9764, 0.0644, 0.3761], ["Ga", 0.21, 0.0011, 0.6129], ["Ga", 0.0794, 0.5958, 0.3619], ["Al", 0.3846, 0.5321, 0.4321], ["O", 0.6225, 0.553, 0.5114], ["Ga", 0.5726, 0.2173, 0.5226], ["Ga", 0.8994, 0.7054, 0.4181], ["O", 0.5278, 0.1378, 0.3002], ["Ga", 0.9848, 0.6167, 0.5012], ["O", 0.4822, 0.2832, 0.6598], ["O", 0.5813, 0.9611, 0.53], ["O", 0.691, 0.4263, 0.591], ["O", 0.3366, 0.8025, 0.8432], ["O", 0.4003, 0.2023, 0.3744], ["Ga", 0.8966, 0.2776, 0.3603], ["Ga", 0.7924, 0.4388, 0.4109], ["Al", 0.5236, 0.9738, 0.4711], ["O", 0.7148, 0.2056, 0.5077], ["O", 0.9968, 0.001, 0.3122], ["O", 0.4829, 0.2955, 0.5381], ["Al", 0.561, 0.448, 0.566], ["O", 0.9446, 0.8796, 0.7102], ["O", 0.079, 0.919, 0.2257], ["Al", 0.643, 0.5437, 0.7841], ["O", 0.2035, 0.9441, 0.5426], ["Al", 0.2499, 0.7925, 0.4359], ["Ga", 0.5033, 0.8768, 0.841], ["O", 0.2888, 0.3473, 0.6789], ["Al", 0.1621, 0.9681, 0.3828], ["O", 0.8555, 0.3368, 0.295], ["O", 0.6109, 0.3219, 0.4532], ["O", 0.0477, 0.6071, 0.8582], ["O", 0.1473, 0.6715, 0.4782], ["Ga", 0.4791, 0.7492, 0.6973], ["O", 0.353, 0.0042, 0.6357], ["O", 0.0818, 0.2993, 0.6058], ["Ga", 0.0501, 0.0489, 0.6952], ["Al", 0.3485, 0.3377, 0.275], ["Ga", 0.277, 0.6696, 0.5164], ["Ga", 0.2006, 0.6541, 0.8309], ["O", 0.9944, 0.3525, 0.5099], ["O", 0.8488, 0.6262, 0.6557], ["O", 0.2358, 0.903, 0.7326], ["O", 0.0288, 0.1283, 0.7485], ["O", 0.2651, 0.1696, 0.5949], ["Ga", 0.3724, 0.7048, 0.3461], ["O", 0.5364, 0.8267, 0.3586], ["Al", 0.7343, 0.3628, 0.739], ["O", 0.2733, 0.1599, 0.4823], ["O", 0.2051, 0.0842, 0.6787], ["O", 0.9898, 0.9788, 0.534], ["O", 0.733, 0.1319, 0.3388], ["O", 0.6775, 0.3342, 0.3586], ["O", 0.2263, 0.9254, 0.4346], ["Ga", 0.5442, 0.2125, 0.3992], ["Ga", 0.4236, 0.5873, 0.8069], ["O", 0.4478, 0.066, 0.4958], ["Al", 0.3951, 0.1545, 0.3077], ["O", 0.7369, 0.567, 0.4148], ["Ga", 0.6742, 0.8375, 0.7798], ["O", 0.7549, 0.2747, 0.8806], ["O", 0.6087, 0.1835, 0.5913], ["Al", 0.6099, 0.6894, 0.6128], ["O", 0.3447, 0.7676, 0.5743], ["Ga", 0.0039, 0.1284, 0.5775], ["Al", 0.9706, 0.6191, 0.6223], ["Al", 0.647, 0.0741, 0.7391], ["O", 0.398, 0.6223, 0.741], ["Ga", 0.1293, 0.1835, 0.4619], ["O", 0.2861, 0.1724, 0.2635], ["O", 0.7163, 0.6998, 0.7628], ["O", 0.6833, 0.2163, 0.7689], ["O", 0.9999, 0.6863, 0.5628], ["O", 0.9956, 0.8416, 0.3771], ["Al", 0.1928, 0.688, 0.2532], ["Ga", 0.5112, 0.1529, 0.6461], ["O", 0.7902, 0.1059, 0.7069], ["Al", 0.3204, 0.2376, 0.6569], ["O", 0.0741, 0.3706, 0.719], ["O", 0.2134, 0.3319, 0.4242], ["O", 0.0409, 0.0906, 0.8679], ["Ga", 0.1404, 0.0256, 0.2774], ["O", 0.5878, 0.7352, 0.5524], ["O", 0.4899, 0.3366, 0.2888], ["Ga", 0.1708, 0.3807, 0.6618], ["Ga", 0.2394, 0.4291, 0.5394], ["O", 0.1368, 0.5411, 0.2188], ["Ga", 0.2541, 0.684, 0.6323], ["Al", 0.8578, 0.3226, 0.4818], ["O", 0.8316, 0.3052, 0.4173], ["O", 0.9476, 0.5915, 0.3943], ["Ga", 0.8085, 0.2759, 0.8194], ["Ga", 0.8905, 0.7924, 0.6508], ["O", 0.9601, 0.0766, 0.4461], ["O", 0.9674, 0.7176, 0.769], ["O", 0.9011, 0.1997, 0.8029], ["O", 0.848, 0.9121, 0.7997], ["Ga", 0.9978, 0.3785, 0.5766], ["Al", 0.7642, 0.3345, 0.6107], ["O", 0.1535, 0.2481, 0.527], ["O", 0.5452, 0.6742, 0.4387], ["O", 0.8362, 0.242, 0.5985], ["O", 0.2401, 0.732, 0.3754], ["O", 0.9625, 0.7528, 0.4804], ["O", 0.0378, 0.8792, 0.6148], ["O", 0.5484, 0.7501, 0.828], ["O", 0.0028, 0.2158, 0.3568], ["O", 0.3235, 0.5533, 0.376], ["Ga", 0.6084, 0.0001, 0.3719], ["O", 0.9477, 0.0582, 0.6438], ["O", 0.7579, 0.8315, 0.4711], ["Al", 0.2539, 0.51, 0.249], ["Al", 0.3173, 0.2543, 0.539], ["Al", 0.8703, 0.978, 0.4959], ["O", 0.8535, 0.4678, 0.4828], ["O", 0.7592, 0.8107, 0.6316], ["Ga", 0.7666, 0.9675, 0.6607], ["O", 0.0586, 0.6088, 0.2943], ["O", 0.1526, 0.1054, 0.3963], ["O", 0.2393, 0.9983, 0.3251], ["O", 0.2447, 0.8336, 0.2307], ["Ga", 0.1129, 0.7453, 0.7279], ["Ga", 0.945, 0.2176, 0.7349], ["Ga", 0.7194, 0.0988, 0.5635], ["Al", 0.6607, 0.8301, 0.4126], ["Ga", 0.5233, 0.8413, 0.5803], ["O", 0.7635, 0.5544, 0.8296], ["O", 0.5859, 0.5396, 0.6227], ["O", 0.2505, 0.5324, 0.8141], ["Ga", 0.9575, 0.0811, 0.8131], ["O", 0.655, 0.9746, 0.6176], ["O", 0.2837, 0.3292, 0.3348], ["Al", 0.3142, 0.2787, 0.3924], ["O", 0.8196, 0.7205, 0.2932], ["Ga", 0.1667, 0.3796, 0.357], ["O", 0.3798, 0.4159, 0.5566], ["Al", 0.3598, 0.938, 0.6943], ["Al", 0.6272, 0.697, 0.4965], ["O", 0.142, 0.6325, 0.7616], ["O", 0.3499, 0.4507, 0.2378], ["Ga", 0.6633, 0.4614, 0.6599], ["Al", 0.8794, 0.7998, 0.7661], ["O", 0.3146, 0.6638, 0.281], ["Ga", 0.2138, 0.5377, 0.7414], ["O", 0.4898, 0.7126, 0.6331], ["O", 0.1309, 0.3996, 0.2879], ["O", 0.9294, 0.4664, 0.6078], ["O", 0.6092, 0.9597, 0.7852], ["O", 0.1794, 0.5309, 0.5668], ["O", 0.499, 0.4952, 0.8096], ["H", 0.1843, 0.8611, 0.2237], ["H", 0.5583, 0.3947, 0.3095], ["H", 0.9896, 0.8615, 0.2281], ["H", 0.852, 0.6642, 0.2895], ["H", 0.0994, 0.1751, 0.8785], ["H", 0.7371, 0.5279, 0.8636], ["H", 0.6896, 0.1879, 0.8873], ["H", 0.6603, 0.9885, 0.9014]]}, "definitions": "The barrier for holes is the channel's valence edge less the insulator's, and that for electrons is the insulator's conduction edge less the channel's. By our own rule, the glass's valence edge passes over one filled level for every 20 anions, which in oxides usually puts it 0.2 to 0.7 eV under the highest, and with nitrogen can put it further. Its conduction edge passes over up to as many empty levels that are spread over fewer than ten atoms.", "run_times": ["r²SCAN and HSE06 on the channel in our DFT code, 2 runs (3 to 12 atoms): 17 to 235 s each on 16 vCPUs (AMD EPYC, Intel Xeon).", "melt, quench and vibrations of the glass with PET-MAD, 6 runs (125 atoms): 1,431 to 3,516 s each on 4 vCPUs (AMD EPYC, Intel Xeon).", "r²SCAN relaxation of the glass in our DFT code, 6 runs (125 atoms): 185 to 654 s each on 16 vCPUs (AMD EPYC, Intel Xeon).", "levels of the glass in our DFT code, once with HSE06 and twice with dielectric-dependent PBE0, 6 runs (125 atoms): 289 to 630 s each on 16 vCPUs (AMD EPYC, Intel Xeon).", "melt and quench of the film with PET-MAD, 16 runs (182 atoms): 1,512 to 4,133 s each on 4 vCPUs (AMD EPYC, Intel Xeon).", "relaxation of the sheet on the film with PET-MAD and D3, 16 runs (218 atoms): 268 to 1,009 s each on 4 vCPUs (AMD EPYC, Intel Xeon).", "r²SCAN+rVV10 relaxation of the stack in our DFT code, 16 runs (218 atoms): 98 to 189 s each on 16 vCPUs (AMD EPYC, Intel Xeon)."]}